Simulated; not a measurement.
{"formula": "Ce2PuN4", "space_group": "Pbam", "property": "band gap", "method": {"name": "HSE06, without phonons or spin–orbit coupling", "program": "dft", "known_error": "We have no test on such magnets, and in our tests on four magnetic dioxides of actinides HSE06 missed the measured gap by 0.3 eV on average."}, "notes": ["Spin–orbit coupling, which is left out, splits the 5f bands of plutonium, and may change this gap markedly.", "HSE06 with spin–orbit coupling isn't set up here for magnets.", "The remaining notes are on the crystal's structure and ground state.", "r²SCAN leaves the 4f electron of trivalent Ce at the Fermi level, which can make an insulator a metal. A partly filled 4f shell has several states in r²SCAN, and a calculation can end in one that is up to 0.1 eV per atom above the lowest.", "A partly filled 5f shell has several states in r²SCAN, and a calculation can end in one that is up to 0.1 eV per atom above the lowest, with another gap and another ranking of the magnetic orders.", "r²SCAN puts the filled 5f levels of plutonium too high and the empty ones too low, so the real gap may be much wider than r²SCAN's.", "The ground state's two gaps alone don't show whether spin–orbit coupling has inverted the bands.", "r²SCAN can choose the wrong magnetic order, or give one to a crystal that really has none."], "caution": "The crystal's structure or ground state is in some doubt; see the notes after the results.", "structure": {"cell": {"a": 5.873, "b": 10.19, "c": 3.548}, "sites": [["Ce", "4g", 0.0507, 0.328, 0], ["Pu", "2b", 0, 0, 0.5], ["N", "4g", 0.2542, 0.0341, 0], ["N", "4h", 0.1706, 0.8007, 0.5]], "relaxed_in": "r²SCAN", "starting_structure": "a calculated one from the Alexandria database"}, "values": {"band_gap_eV": 1.05, "gap_type": "direct", "valence_top_at": "Γ", "conduction_bottom_at": "Γ", "least_direct_gap_eV": 1.05, "band_gap_with_spin_orbit_eV": null}, "ground_state": {"method": "r²SCAN", "program": "dft", "energy_above_hull_meV_per_atom": 0, "band_gap_eV": 0.14, "band_gap_with_spin_orbit_eV": 0.12, "magnetic_order": "ferromagnetic"}, "notes_on_the_results": {"notes": ["Both edges belong to the majority spin.", "The remaining notes are on the crystal's structure and ground state.", "The ground state's moments on plutonium are the spins alone, without the orbital moments that spin–orbit coupling brings. The real moments on plutonium, and their order, may be quite different, or they may vanish.", "The gap depends on the magnetic order: on the k-points of the final runs in r²SCAN, an order with opposed spins at +7.3 meV per Pu has a gap about 0.3 eV wider than the given order's."]}, "run_times": {"this_property": ["HSE06 single point with band energies, 2 runs (14 atoms, 30 k-points, bands at 9 k-points, spin-polarised): 4.1 to 7.9 min each on 16 vCPUs.", "PBEsol+U single point, 2 runs (14 atoms, 18 k-points, spin-polarised): 30 to 59 s each on 4 vCPUs (Intel Xeon).", "PBEsol+U search for the lowest filling of the orbitals (14 atoms, 18 k-points, spin-polarised, light settings): 2.7 min on 4 vCPUs (Intel Xeon).", "Together these used 3.5 vCPU-hours."]}}